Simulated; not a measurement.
{"formula": "Na2CoP2O7", "space_group": "P4_2/mnm", "property": "orbital make-up of the electronic states", "method": {"name": "r²SCAN+U (U = 2.3 eV on Co), with Löwdin's projections of the states", "program": "our DFT code", "known_error": "In our tests on eleven compounds of Cr to Ni, VASP's U, which acts on other orbitals than our DFT code's, gave the d states 1 to 9 points more of the valence edge, in one made the lowest empty state another band's, and moved the d states' centre up by up to 0.4 eV and the anion's p down by up to 0.6 in the five where those were compared, while another choice of orbitals often changes a share by 10 to 60% of itself."}, "notes": ["Our DFT code projects the states on free atoms' orbitals, made orthogonal by Löwdin's method, and our own script averages over energy, so counts and shares are approximate.", "A shell's centre is the mean energy of the middle 80% of its filled states, over all its element's atoms, and its marks are the means around their 10% and 90% points. Its count includes its share of the bonds, so a formally empty shell has one too.", "What a shell has below the lowest energy that is counted, as in the 2s bands of N, O and F, is left out, so its count can be short.", "Energies are from the valence-band top, and states are counted down to −12 eV. A shell may have gaps between its marks, so its centre is a mean and needn't be a level. Weight in a distant band can pull a mark far out, and the centre too.", "The U lowers the filled states of the shell that it acts on and raises the empty ones, so these figures depend on its size.", "The shares of the highest filled and the lowest empty state are means over any states that are degenerate with them. Those within 0.3 eV can differ, since a flatter band nearby can outweigh that state.", "The rest of the states lies in shells that aren't named, such as most elements' outer s, or in no orbital, as between the atoms. Most metals' empty p shells aren't projected on, so their neighbours' counts and shares take in part of that weight.", "The remaining notes are on the crystal's structure and ground state.", "A real form can lie above another if it is made at high pressure or temperature. DFT can also misrank two forms, as r²SCAN puts rutile above anatase, and hcp Co above bcc.", "In our tests on oxides, the gap in r²SCAN with a U missed measured ones by 0.5 eV on average, and was about as often too wide as too narrow.", "r²SCAN+U can choose the wrong magnetic order, or give one to a crystal that really has none."], "caution": "The crystal's structure or ground state is in some doubt; see the notes after the results.", "values": {"filled_shells": {"Co 3d": {"electrons_per_atom": 7.2, "centre_eV": -2.4, "lower_mark_eV": -5.4, "upper_mark_eV": -0.3}, "P 3p": {"electrons_per_atom": 1.1, "centre_eV": -6.01, "lower_mark_eV": -9.6, "upper_mark_eV": -3.2}, "O 2p": {"electrons_per_atom": 5.1, "centre_eV": -3.73, "lower_mark_eV": -7.1, "upper_mark_eV": -1.4}}, "shares_within_0.3_eV_of_the_valence_band_top_percent": {"Co 3d": 69, "O 2p": 29, "P 3p": 1, "the rest": 1}, "shares_within_0.3_eV_of_the_conduction_band_bottom_percent": {"Co 3d": 86, "O 2p": 6, "P 3p": 1, "the rest": 6}, "shares_of_the_highest_filled_state_percent": {"Co 3d": 66, "O 2p": 33, "the rest": 1}, "shares_of_the_lowest_empty_state_percent": {"Co 3d": 87, "O 2p": 4, "P 3p": 2, "the rest": 6}}, "structure": {"cell": {"a": 7.751, "c": 10.257}, "sites": [["Na", "4f", 0.1451, 0.1451, 0], ["Na", "4g", 0.3064, 0.6936, 0], ["Co", "4d", 0, 0.5, 0.25], ["P", "8j", 0.3616, 0.3616, 0.2083], ["O", "4e", 0, 0, 0.3478], ["O", "8j", 0.3627, 0.3627, 0.3548], ["O", "16k", 0.0803, 0.6935, 0.3561]], "relaxed_in": "r²SCAN+U (U = 2.3 eV on Co)", "starting_structure": "a calculated one from the Materials Project"}, "ground_state": {"method": "r²SCAN+U", "program": "our DFT code", "energy_above_hull_meV_per_atom": 11, "magnetic_order": "antiferromagnetic"}, "notes_on_the_results": {"notes": ["The remaining notes are on the crystal's structure and ground state.", "The crystal lies 11 meV per atom above another structure of this formula, one built by analogy with a form of Na₂ZnP₂O₇, in space group P2_1/c.", "The electrons with a U may settle in several states, and this is the lowest that a search found in this cell."]}, "run_times": {"this_property": ["Our DFT code, r²SCAN+U single point with density of states (48 atoms, 48 k-points, 294-point k-mesh for the density of states, spin-polarised): 2.8 min on 16 vCPUs (AMD EPYC)."]}}